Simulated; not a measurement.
{"formula": "NaSmTiO4", "space_group": "P4/nmm", "property": "elastic stiffness", "method": {"name": "r²SCAN, from the stresses under strains of about 1% with the atoms relaxed, at 0 K", "program": "our DFT code", "known_error": "In our tests of r²SCAN on semiconductors and insulators without moments, the bulk modulus was typically 6% from the measured one (167 crystals), and the shear modulus 4%, mostly too high (57)."}, "notes": ["The constants are the independent ones, in Voigt's notation, with x along a and y in the plane of a and b.", "The first three moduli are a polycrystal's, as Hill's means of Reuss's and Voigt's bounds, and they give the sound speeds and the Debye temperature. The hydrostatic bulk modulus is a single crystal's, in the limit of zero pressure. The minimum conductivity is Cahill's estimate of what vibrations alone would carry in the same solid fully disordered, at high temperature, and isn't the crystal's.", "An elastically stable crystal can still have unstable vibrations.", "With 4f held in the core, any softening from those electrons' order or their response to a strain is left out. In our tests on 19 such crystals of trivalent lanthanides, eight of them elements, the bulk modulus was typically 4% from the measured one.", "The remaining notes are on the crystal's structure and ground state.", "Sm is calculated as trivalent, with its 4f electrons held in the core, so their moment and levels are left out. Its PAW file is pslibrary's, regenerated with an added f projector that was set by agreement with VASP.", "Sm's empty 4f level may really lie below the conduction band, and narrow the gap.", "The gap in r²SCAN is usually too narrow, unless a real 4f level lies inside it."], "values": {"bulk_modulus_GPa": 126, "shear_modulus_GPa": 57.9, "young_modulus_GPa": 151, "poisson_ratio": 0.3, "elastically_stable": true, "elastic_constants_GPa": {"C11": 227, "C12": 56.0, "C13": 102, "C33": 166, "C44": 53.8, "C66": 76.5}, "density_g_per_cm3": 5.35, "hydrostatic_bulk_modulus_GPa": 126, "bulk_modulus_bounds_GPa": [126, 126], "shear_modulus_bounds_GPa": [54.9, 60.8], "universal_anisotropy_index": 0.53, "bulk_over_shear_modulus": 2.18, "young_moduli_along_x_y_z_GPa": [164, 164, 92.3], "linear_compressibilities_along_x_y_z_per_TPa": [2.45, 2.45, 3.03], "longitudinal_sound_speed_km_per_s": 6.17, "transverse_sound_speed_km_per_s": 3.29, "mean_sound_speed_km_per_s": 3.67, "debye_temperature_K": 469, "minimum_lattice_thermal_conductivity_W_per_m_K": 1.3}, "structure": {"origin_choice": 2, "cell": {"a": 3.703, "c": 12.916}, "sites": [["Na", "2c", 0.25, 0.25, 0.0824], ["Sm", "2c", 0.25, 0.25, 0.3927], ["Ti", "2c", 0.25, 0.25, 0.7698], ["O", "2c", 0.25, 0.25, 0.5687], ["O", "2c", 0.25, 0.25, 0.9053], ["O", "4f", 0.75, 0.25, 0.2687]], "relaxed_in": "r²SCAN", "starting_structure": "a calculated one from the Materials Project"}, "ground_state": {"method": "r²SCAN", "program": "our DFT code", "energy_above_hull_meV_per_atom": 9, "magnetic_order_without_4f_moments": "none"}, "run_times": {"this_property": ["Our DFT code, r²SCAN relaxation in a fixed cell for the elastic constants, 4 runs (14 atoms, 128 k-points, 6 steps): 12 to 19 s each on 16 vCPUs (AMD EPYC), summing to 68 s.", "Our DFT code, r²SCAN relaxation in a fixed cell for the elastic constants (14 atoms, 128 k-points, 1 step): 14 s on 4 vCPUs (AMD EPYC).", "Together these used 19 vCPU-minutes."]}}